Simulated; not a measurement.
{"formula": "MgZnS2", "space_group": "Pna2_1", "property": "piezoelectric response", "method": {"name": "r²SCAN, from the Berry phases and stresses of strained cells, the Born charges and the vibrations at Γ, at 0 K", "program": "dft", "known_error": "In our tests of r²SCAN on three crystals like wurtzite, d₃₃ was 2 to 20% from the measured one, and a soft crystal's coefficients, or those whose electrons' and atoms' parts largely cancel, can be much further off."}, "notes": ["The coefficients are the independent ones of one domain, in Voigt's notation, with x along a and y in the plane of a and b. e is for a held strain, and d for a free crystal. Both change sign in the inverted crystal.", "The remaining notes are on the crystal's structure and ground state.", "The gap in r²SCAN is typically 20 to 30% too narrow, by our tests."], "structure": {"cell": {"a": 6.774, "b": 7.842, "c": 6.363}, "sites": [["Mg", "4a", 0.0871, 0.1236, 0], ["Zn", "4a", 0.0802, 0.6258, 0.0021], ["S", "4a", 0.0743, 0.6183, 0.3703], ["S", "4a", 0.091, 0.1321, 0.3857]], "relaxed_in": "r²SCAN", "starting_structure": "a calculated one from the Alexandria database"}, "values": {"largest_longitudinal_e_C_per_m2": 0.41, "largest_longitudinal_d_pC_per_N": 5.9, "largest_shear_d_pC_per_N": 8.5, "size_of_hydrostatic_d_pC_per_N": 0.1, "largest_longitudinal_g_mV_m_per_N": 82.0, "largest_thickness_coupling_k2_percent": 2.1, "largest_shear_thickness_coupling_k2_percent": 3.4, "largest_clamped_film_e31f_C_per_m2": 0.38, "largest_harvesting_figure_GPa": 2.1, "e_C_per_m2": {"e15": -0.18, "e24": -0.16, "e31": -0.21, "e32": -0.22, "e33": 0.41}, "d_pC_per_N": {"d15": -7.8, "d24": -6.8, "d31": -2.8, "d32": -3.2, "d33": 5.9}, "elastic_constants_GPa": {"C11": 105, "C12": 55.3, "C13": 44.2, "C22": 104, "C23": 46.2, "C33": 115, "C44": 23.9, "C55": 22.4, "C66": 26.2}}, "ground_state": {"method": "r²SCAN", "program": "dft", "energy_above_hull_meV_per_atom": 23, "magnetic_order": "none"}, "notes_on_the_results": {"notes": ["The longitudinal e is largest in size along c, at +0.41 C/m². Of that, −0.55 comes from the electrons with the atoms held, and +0.96 from the atoms' shifts, to which the vibration at 294 cm⁻¹ (70% S, 16% Zn and 15% Mg, by kinetic energy) gives +0.61.", "A plate's most nearly longitudinal thickness vibration has a coupling k² of up to 2.1%, with the plate's normal along c. Along it, the static permittivity with the cell held is 7.7, and the stiffness against stretching is 115 GPa. A shear thickness vibration's k² is up to 3.4%, with the normal along (x, y, z) = (0.00, 0.54, 0.84). Its motion is along (x, y, z) = (0.00, 0.88, −0.47), with an e of 0.27 C/m² in size and a stiffness at zero field of 30.0 GPa. The static permittivity along that normal is 7.5.", "In a film that its substrate holds in the plane, the transverse coefficient e₃₁,f, which is the charge on its faces for a stretch in the plane, is up to 0.38 C/m² in size, with the film's normal along c. With that normal, e₃₁,f is −0.38 C/m² for a stretch along (x, y, z) = (0.00, 1.00, 0.00), against −0.36 for one across that. Of the −0.38, +0.50 comes from the electrons with the atoms held, and −0.88 from the atoms' shifts, to which the vibration at 294 cm⁻¹ (70% S, 16% Zn and 15% Mg, by kinetic energy) gives −0.67. The harvesting figure e₃₁,f²/ε is up to 2.1 GPa, with the normal along c, where the film's relative permittivity is 7.8.", "In size, the largest longitudinal d is 5.9 pC/N, along c. The largest voltage coefficient g of a plate with electrodes on its faces, which is d over the free crystal's permittivity, both along its normal, is 82.0 mV m/N, along c. The largest shear coefficient of any cut is 8.5 pC/N in size, with the field along (x, y, z) = (0.00, 0.51, 0.86), and the shear in a plane that contains the field. The hydrostatic coefficient, which is the polarisation that an equal pressure on all sides gives, is 0.1 pC/N in size. For a field along the polar axis, in whichever sense gives the larger result, the least of the three principal strain coefficients is −3.2 pC/N."]}, "run_times": {"this_property": ["r²SCAN DFPT Γ-point phonons, permittivity and Born charges with their ground state (16 atoms, 36 k-points, further k-points of its own for the field's response): 67 s on 16 vCPUs (AMD EPYC).", "r²SCAN single point with Berry-phase polarisation, 7 runs (16 atoms, 4×4×4 k-mesh): 23 to 29 s each on 4 vCPUs (AMD EPYC), summing to 3.0 min.", "Together these used 30 vCPU-minutes."]}}